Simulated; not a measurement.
{"formula": "CuNi6S8", "space_group": "R-3", "property": "Bader charges", "method": {"name": "r²SCAN, with Bader's analysis of the density", "program": "our DFT code", "known_error": "In our tests on over 100 crystals, our DFT code's and VASP's mean charges of an element differed by 0.01 e in the median, and by about 0.3 e at most, in perchlorates, where our DFT code's match a calculation with all the electrons."}, "notes": ["Sites are numbered by element in the order of the structure's list, and are given only where an element's atoms differ by 0.05 e or more.", "A Bader charge is not an oxidation state: in a salt it's usually smaller, and in an alloy it also counts how the atoms share the space.", "Our own script averages the atoms' charges, and gives any maximum of the density on a bond between two like atoms of a non-metal or metalloid to those atoms.", "Electrons between the atoms, as in an electride, count as an atom's unless the density has a maximum there.", "The remaining notes are on the crystal's structure and ground state.", "Without a U, r²SCAN can turn an insulating sulfide or selenide with moments into a metal, as r²SCAN did GaV₄S₈ in our tests, though most such metals had no gap in HSE06 either."], "caution": "The crystal's structure or ground state is in some doubt; see the notes after the results.", "structure": {"cell": {"a": 9.161, "c": 9.783}, "sites": [["Cu", "3a", 0, 0, 0], ["Ni", "18f", 0.0209, 0.1886, 0.3767], ["S", "6c", 0, 0, 0.2217], ["S", "18f", 0.0404, 0.4104, 0.2526]], "relaxed_in": "r²SCAN", "starting_structure": "a calculated one from the Alexandria database"}, "values": {"mean_charges_e": {"Cu": 0.6, "Ni": 0.64, "S": -0.56}, "charges_of_unlike_sites_e": {"S1": -0.63, "S2": -0.53}, "mean_basin_volumes_Å3": {"Cu": 15.5, "Ni": 10.0, "S": 20.2}}, "ground_state": {"method": "r²SCAN", "program": "our DFT code", "energy_above_hull_meV_per_atom": 108, "magnetic_order": "ferromagnetic"}, "notes_on_the_results": {"notes": ["The remaining notes are on the crystal's structure and ground state.", "DFT often gives a metal weak moments that the real one lacks, so this one's may not be real."]}, "run_times": {"this_property": ["Our DFT code, r²SCAN single point with Bader charges (15 atoms, 432 k-points, spin-polarised): 68 s on 16 vCPUs (Intel Xeon)."]}}